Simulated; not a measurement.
{"formula": "AgCoF5", "space_group": "C2/m", "property": "band gap", "method": {"name": "HSE06, without phonons or spin–orbit coupling", "program": "dft", "known_error": "In our tests on 44 magnetic insulators of 3d metals, HSE06 missed the measured gap, mostly an edge of absorption, by 0.7 eV on average, and was usually too wide."}, "notes": ["Whether the gap is direct is judged in the zone of the magnetic cell, which is twice as large as the crystal's primitive cell and folds its bands.", "Excitations within a partly filled d shell can absorb light far below this gap.", "The remaining notes are on the crystal's structure and ground state.", "r²SCAN+U can choose the wrong magnetic order, or give one to a crystal that really has none."], "structure": {"cell": {"a": 7.273, "b": 7.869, "c": 3.855, "beta": 116.03}, "sites": [["Ag", "2a", 0, 0, 0], ["Co", "2b", 0, 0.5, 0], ["F", "2d", 0, 0.5, 0.5], ["F", "4g", 0, 0.2658, 0], ["F", "4i", 0.2029, 0, 0.75]], "relaxed_in": "r²SCAN+U (U = 2.3 eV on Co)", "starting_structure": "a calculated one from the Alexandria database"}, "values": {"band_gap_eV": 2.76, "gap_type": "indirect", "least_direct_gap_eV": 2.86, "sizes_of_the_largest_moments_within_atomic_spheres_μB": {"Co": 3.15, "Ag": 0.62}}, "ground_state": {"method": "r²SCAN+U", "program": "dft", "energy_above_hull_meV_per_atom": 8, "band_gap_eV": 1.01, "magnetic_order": "antiferromagnetic"}, "notes_on_the_results": {"notes": ["The remaining notes are on the crystal's structure and ground state.", "The crystal's relaxation began in space group Immm with 7 atoms in the primitive cell, and didn't keep that symmetry."]}, "run_times": {"this_property": ["HSE06 single point with band energies (14 atoms, 45 k-points, bands at 6 k-points, spin-polarised): 39 s on 16 vCPUs (AMD EPYC)."]}}